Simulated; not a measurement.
{"formula": "SrMg2Br6", "space_group": "P-31m", "property": "Bader charges", "method": {"name": "r²SCAN+rVV10, with Bader's analysis of the density", "program": "our DFT code", "known_error": "In our tests on over 100 crystals, our DFT code's and VASP's mean charges of an element differed by 0.01 e in the median, and by about 0.3 e at most, in perchlorates, where our DFT code's match a calculation with all the electrons."}, "notes": ["A Bader charge is not an oxidation state: in a salt it's usually smaller, and in an alloy it also counts how the atoms share the space.", "Our own script averages the atoms' charges, and gives any maximum of the density on a bond between two like atoms of a non-metal or metalloid to those atoms.", "The remaining notes are on the crystal's structure and ground state.", "The gap of a halide in r²SCAN+rVV10 is typically 25 to 35% too narrow, by our tests."], "structure": {"cell": {"a": 6.856, "c": 6.55}, "sites": [["Sr", "1a", 0, 0, 0], ["Mg", "2d", "1/3", "2/3", 0.5], ["Br", "6k", 0.3627, 0, 0.2683]], "relaxed_in": "r²SCAN+rVV10", "starting_structure": "a calculated one from the Alexandria database"}, "values": {"mean_charges_e": {"Sr": 1.62, "Mg": 1.72, "Br": -0.84}, "mean_basin_volumes_Å3": {"Sr": 19.8, "Mg": 5.9, "Br": 39.0}}, "ground_state": {"method": "r²SCAN+rVV10", "program": "our DFT code", "energy_above_hull_meV_per_atom": 33, "magnetic_order": "none"}, "run_times": {"this_property": ["Our DFT code, r²SCAN+rVV10 single point with Bader charges (9 atoms, 150 k-points): 24 s on 4 vCPUs (Intel Xeon)."]}}